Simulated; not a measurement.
{"formula": "Y2Ag7", "space_group": "Cmcm", "property": "relaxed structure and formation energy", "method": {"name": "r²SCAN", "program": "dft", "known_error": "On alloys and other crystals with few anions or none in our tests, it missed measured formation enthalpies by 0.05 eV per atom and volumes by 1.5% on average. Its competing phases and elements may have used any of our builds. Put on one zero, their energies agreed within 0.13 meV per atom in nine of ten, but about one magnetic run in fifty ended in another state."}, "notes": ["A learned potential took the relaxation's first steps, and DFT finished it. No distortion of lower symmetry was looked for, except any that an order of spins or orbitals brings, so the crystal may be unstable against one.", "The hull is built from a list of measured and predicted phases of these elements, in the same method. Most of those were relaxed by a learned potential and then loosely by DFT, which in a few left the potential's cell as it was.", "In our tests the cohesive energies of 22 transition metals missed by 0.4 eV per atom on average, and a compound carries its elements' errors in proportion.", "The states at the Fermi level are averaged over about 0.1 eV.", "A label such as Ag1 counts that element's sites, in the structure's order.", "The formation energy is relative to hcp Y (ferromagnetic in r²SCAN, unlike the real metal; the moments lower that metal by about 40 meV per Y atom) and fcc Ag.", "Our list of phases has no other structure of this formula, so none was compared."], "structure": {"cell": {"a": 9.397, "b": 5.433, "c": 14.087}, "sites": [["Y", "8f", 0, 0.1943, 0.114], ["Ag", "4c", 0, 0.681, 0.25], ["Ag", "8g", 0.2476, 0.9362, 0.25], ["Ag", "16h", 0.1608, 0.3121, 0.5748]], "relaxed_in": "r²SCAN", "before_relaxation": {"source": "a calculated one from the Alexandria database", "space_group": "Cmcm", "cell": {"a": 9.475, "b": 5.465, "c": 14.304}, "sites": [["Y", "8f", 0, 0.1972, 0.1142], ["Ag", "4c", 0, 0.6832, 0.25], ["Ag", "8g", 0.2466, 0.9427, 0.25], ["Ag", "16h", 0.16, 0.3083, 0.5744]]}}, "values": {"formation_energy_eV_per_atom": -0.216, "energy_above_hull_meV_per_atom": 27, "cohesive_energy_eV_per_atom": 3.36, "band_gap_eV": 0.0, "states_at_fermi_level_per_eV_per_atom": 0.65, "unenhanced_sommerfeld_coefficient_mJ_per_K2_per_mol_of_atoms": 1.54, "density_g_per_cm3": 8.62, "volume_Å3_per_atom": 19.98, "magnetic_order": "none", "dimensions_of_bonding": 3, "is_polar": false, "nearest_neighbours_Å": {"Ag–Ag": 2.71, "Y–Ag": 3.13}, "neighbours": {"Y": "14 Ag at 3.13 to 3.38 Å and 2 Y at 3.83 and 3.84 Å", "Ag1": "8 Ag (2 at 2.71, 2 at 2.72 and 4 at 2.89 Å) and 4 Y (2 at 3.27 and 2 at 3.38 Å) [icosahedron]", "Ag2": "8 Ag at 2.71 to 2.95 Å and 4 Y at 3.32 Å [icosahedron]", "Ag3": "8 Ag at 2.78 to 3.19 Å and 4 Y (2 at 3.13, 1 at 3.19 and 1 at 3.24 Å)"}, "lowest_mixture_of_other_formulas": [{"formula": "Y14Ag51", "space_group": "P-6", "share_of_atoms": 0.942, "formation_energy_eV_per_atom": -0.239, "structure_is_from": "the Materials Project"}, {"formula": "YAg2", "space_group": "I4/mmm", "share_of_atoms": 0.058, "formation_energy_eV_per_atom": -0.315, "structure_is_from": "the Materials Project"}], "energy_above_that_mixture_meV_per_atom": 27}, "notes_on_the_results": {"notes": ["The relaxed crystal is itself among the listed phases, one from Alexandria.", "No lower state came from starting with parallel or opposed spins."]}, "run_times": {"relaxation_and_ground_state": ["The learned potential PET-MAD, first guess at the structure, which DFT may not use (18 atoms): 14 s on 4 vCPUs (Intel Xeon).", "r²SCAN single point, 2 runs (18 atoms): 40 s (32 k-points, spin-polarised) and 55 s (96 k-points, light settings) on 4 vCPUs (Intel Xeon).", "r²SCAN single point, 9 runs: from 12 s (18 atoms, 96 k-points, spin-polarised, light settings) to 33 s (36 atoms, 48 k-points, spin-polarised, light settings) on 16 vCPUs, summing to 2.8 min.", "r²SCAN relaxation, 2 runs (18 atoms, 4 steps): 19 s (147 k-points) and 31 s (240 k-points) on 16 vCPUs.", "r²SCAN single point with band energies (18 atoms, 120 k-points, bands at 111 k-points): 21 s on 16 vCPUs (AMD EPYC).", "Together these used 70 vCPU-minutes."]}}